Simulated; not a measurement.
{"formula": "FeCo", "space_group": "Pm-3m", "property": "plasma frequency and Fermi velocity", "method": {"name": "r²SCAN", "program": "The DFT code and BoltzTraP2 26.3.1", "known_error": "In our tests on 28 metals, its plasma frequencies missed the measured ones by 13% in the median and were mostly too high, most of all in the magnets Fe and FeSn, at 1.7 and 2.6 times the measured."}, "notes": ["BoltzTraP2 interpolated the bands from 285 irreducible k-points. The sums over the Fermi surface are at 300 K, without spin–orbit coupling. The plasma frequency is Drude's, unscreened. All electrons are taken to have one mean free path λ, which isn't calculated. Correlations that make electrons heavier are left out.", "These are the figures of the magnetic order that is given, and can change much with that order.", "The remaining notes are on the crystal's structure and ground state.", "r²SCAN can give a metal moments that are too large, or that the real one lacks, and can choose the wrong order."], "structure": {"cell": {"a": 2.838}, "sites": [["Fe", "1a", 0, 0, 0], ["Co", "1b", 0.5, 0.5, 0.5]], "relaxed_in": "r²SCAN", "starting_structure": "a measured one from the Crystallography Open Database"}, "values": {"plasma_frequency_eV": 7.2, "rms_fermi_velocity_1e5_m_per_s": 8.5, "resistivity_times_mean_free_path_1e-16_ohm_m2": 9.63, "spin_polarisation_of_current_percent": 81}, "ground_state": {"method": "r²SCAN", "program": "dft", "energy_above_hull_meV_per_atom": 0, "magnetic_order": "ferromagnetic"}, "notes_on_the_results": {"notes": ["The mean plasma frequency is 6.85 eV for the majority spin and 2.20 eV for the minority spin, which add in squares. In these sums the two spins have 0.13 and 0.18 states per eV and atom, with root-mean-square velocities of 12.6 and 3.39 × 10⁵ m/s. With one relaxation time, the current's spin polarisation is 81%, in favour of the majority spin."]}, "run_times": {"this_property": ["r²SCAN single point with band energies, 3 runs (2 atoms, 9,826 k-points, spin-polarised): from 9 s (bands at 285 k-points) to 13 s (bands at 320 k-points) on 4 vCPUs (AMD EPYC), summing to 34 s.", "BoltzTraP2, band interpolation and Boltzmann transport, 2 runs (2 atoms, 5 bands): 9 s (140 irreducible k-points) and 10 s (285 irreducible k-points) on 4 vCPUs (Intel Xeon).", "Together these used 3.5 vCPU-minutes."]}}